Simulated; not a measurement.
{"step": "Al(CH3CH(CH2)CH3)F* → Al(CH3CH(CH2)CH3)* + F*", "abbreviations": {"CH3CH(CH2)CH3": "isobutyl, C4H9"}, "face": "CoAl(110)", "about": "Part of a network of reactions for the thermal atomic layer deposition of CoAl on itself. The slab was cut from the crystal at rev-vdW-DF2's lattice (a = 2.839 Å), and is 6.2 Å thick, with its lowest 50% of atoms held and Al and Co outermost. It's the face that NiAl and RhAl have lowest in rev-vdW-DF2, and its surface energy is 5% above that of CoAl's own lowest, (210), at the middle of the film's range of chemical potentials. In rev-vdW-DF2's tests of this slab with Cl, CO and an adatom, a finer k-mesh than the energies' moved an energy of adsorption by up to 0.02 eV (0.8%), a wider cell (where the site was the same) by 0.006 eV (0.3%), and more held layers by 0.04 eV (1.9%), where the percentages are of those energies' mean size. The clean slab has no moment in rev-vdW-DF2, but r²SCAN+rVV10 has a magnetic state that is 41 meV an atom lower, which isn't used.", "method": "Plane-wave PAW DFT in our DFT code. rev-vdW-DF2 made the structures and vibrations, from starts that learned potentials proposed, and r²SCAN+rVV10, optB88-vdW and RPBE are single points on those structures. optB88-vdW is close kin to rev-vdW-DF2, so their agreement shows little, and RPBE has no dispersion, so it binds large fragments too weakly. A star marks what is adsorbed. Each fragment is alone in its cell on a clean face, where a film that grows is crowded and rough. Energies are electronic, with no zero-point energy unless they say so. The slab is Al32Co32, with its lowest 32 atoms held, in a cell of 0.91 nm² by 25 Å, with a dipole correction. Its k-mesh is 2×2 shifted for structures and 3×3 shifted for energies, which are extrapolated from a Gaussian smearing of 0.2 eV. Each energy had a search for lower electronic states. rev-vdW-DF2's also tested for a magnet, and the other methods have spin only where it found one. Wavenumbers are with the slab held still, so by the reduced mass the stretch of a bond to one of its atoms is too low, by up to about half where that atom is much the lighter. Reactants and products are each at their lowest found, and apart, from runs that aren't among those timed here. Atoms count as bonded within 1.22 times the sum of their covalent radii plus 0.1 Å, and hollows of different stacking aren't told apart.", "search": "The learned potential PET-MAD began 18 scans and 40 guesses with the bonds half made, and refined the lowest, which it also tried at 24 other places. Another learned potential climbed from 32 copies of the lowest tops. DFT tried 3 of the lowest paths, and a lower one may exist. Moves between sites and conformers are taken to be faster than the step. One calculator jumped between all these structures, which is the likely cause of any warning on its trajectory's energy.", "known_errors": ["Against 15 barriers of small molecules on Ru, Rh, Ir and NiAl, derived from measurements (three are those of functionals that match molecular beams, one of them RPBE), the mean absolute error was 0.41 eV (46% of the mean size) in rev-vdW-DF2, 0.50 (55%) in r²SCAN+rVV10, 0.35 (39%) in optB88-vdW and 0.16 (18%) in RPBE. On average rev-vdW-DF2 put the 7 from the gas 0.56 eV (77%) too low, the 5 splittings on the surface 0.29 eV (31%) too low and the 3 recombinations 0.28 eV (22%) too high. In rev-vdW-DF2, 29 differences between them of over 0.2 eV (0.87 on average) were 58% off, and 86% had the right sign. So rev-vdW-DF2 missed our pass mark (0.2 eV and 25%, with differences under 50% off and 85% right in sign). RPBE met it. Trends between faces are barely tested. No measured case had a halogen, a precursor or a large ligand, or was on Mo or a silicide.", "In all 26 whole reactions that were checked against tabulated enthalpies (of metal halides, carbonyls and RuO₄), all four methods put the way from the gaseous precursor to the film too far uphill, by a mean 1.6 to 1.9 eV a molecule (47% to 57% of the mean size). Their spread doesn't show this error, and how it's shared among the steps is unknown.", "A random 162 steps were searched again on PET-MAD alone, about three times as hard and from another seed. In rev-vdW-DF2 its top was over 0.1 eV lower (about 14% of a typical barrier) in 24, and that much higher in 11. Only 10 of the lower ones were converged saddles that lead to the products, and those were at most 0.5 eV lower.", "As a test of the program alone, VASP made r²SCAN+rVV10 single points on the same structures for 1099 steps of smaller fragments without spin. Its barriers differed from our DFT code's by a mean 0.004 eV (0.6% of their mean size), and by at most 0.03."], "outcome": "The top is a saddle that was converged on DFT's forces, with a negative curvature along its mode. DFT relaxations from its two sides gave the structures before and after it. Those could stop at 0.05 eV/Å, so either may be a shelf and no true minimum.", "top_above_the_reactants_eV": {"rev-vdW-DF2": 0.61, "r²SCAN+rVV10": 0.51, "optB88-vdW": 0.62, "RPBE": 0.58, "range": "0.11 eV, 19% of their mean size (0.11 eV without RPBE)"}, "reaction_energy_eV": {"rev-vdW-DF2": 0.54, "r²SCAN+rVV10": 0.38, "optB88-vdW": 0.56, "RPBE": 0.53, "range": "0.18 eV, 36% of their mean size (0.18 eV without RPBE)", "signs": "agree"}, "rates": {"about": "By transition-state theory, at kT/h over the highest in free energy of the top and the two sides, with no tunnelling, diffusion or count of equivalent paths. Where two fragments meet, a constant is per site, and is to be multiplied by both coverages. The adsorbate's atoms vibrate harmonically on a rigid slab, with imaginary modes and those under 50 cm⁻¹ raised to that, which understates the entropy of what is loosely bound.", "°C": [200, 300, 400], "forward": {"rev-vdW-DF2_zero_point_change_to_the_top_eV": -0.01, "rev-vdW-DF2_prefactor_over_the_top_at_300_°C_per_s": "4.7e+12", "log10_rate_constant_per_s": {"rev-vdW-DF2": [6.3, 7.4, 8.2], "r²SCAN+rVV10": [7.3, 8.3, 8.9], "optB88-vdW": [6.2, 7.3, 8.1], "RPBE": [6.5, 7.6, 8.4], "range": [1.1, 1.0, 0.8], "range_without_RPBE": [1.1, 1.0, 0.8]}}, "backward": {"rev-vdW-DF2_zero_point_change_to_the_top_eV": -0.01, "rev-vdW-DF2_prefactor_over_the_top_at_300_°C_per_s": "4.0e+12", "log10_rate_constant_per_s": {"rev-vdW-DF2": [12.0, 12.1, 12.2], "r²SCAN+rVV10": [11.3, 11.6, 11.7], "optB88-vdW": [12.1, 12.2, 12.3], "RPBE": [12.1, 12.2, 12.3], "range": [0.8, 0.6, 0.6], "range_without_RPBE": [0.8, 0.6, 0.6]}}}, "in_rev-vdW-DF2": {"apart": {"Al(CH3CH(CH2)CH3)F*": "Al to 2 Al and 2 Co; F to 1 Al", "Al(CH3CH(CH2)CH3)*": "Al to 2 Al and 2 Co", "F*": "F to 1 Al and 1 Co"}, "along_the_path": {"before": {"eV_against_the_top_on_the_structures_mesh": -0.57, "parting_Al1–F15_Å": 1.82, "bonded": "Al to 2 Al and 2 Co; F to 1 Al"}, "top": {"eV_against_the_top_on_the_structures_mesh": 0.0, "parting_Al1–F15_Å": 2.72, "bonded": "Al to 2 Al and 2 Co; F to 1 Al"}, "after": {"eV_against_the_top_on_the_structures_mesh": -0.03, "parting_Al1–F15_Å": 3.06, "bonded": "Al to 2 Al and 2 Co; F to 1 Al and 1 Co"}}, "at_the_top": {"bonds_to_the_slab_Å": {"Al1–Co(s)": [2.37, 2.42], "Al1–Al(s)": [2.71, 2.8], "F15–Al(s)": [1.79]}, "own_bonds_Å": {"Al1–C2": 1.97, "C2–C5": 1.54, "C5–C7": 1.53, "C5–C11": 1.53}, "bader_charge_e": 0.08, "bader_charges_e": {"Al1": 1.64, "C2": -0.69, "C5": 0.09, "C7": 0.02, "C11": 0.02, "F15": -0.88}, "work_function_eV": {"clean": 5.0, "with_it": 4.71}, "d_band_centre_of_the_bonded_atoms_when_clean_eV": -0.72, "largest_move_of_a_slab_atom_Å": 0.12, "wavenumbers_cm-1": "119i 15i 47 58 78 90 99 154 186 227 241 274 342 362 438 486 603 643 788 899 941 946 995 1000 1152 1162 1178 1288 1315 1349 1365 1385 1428 1437 1445 1453 2876 2906 2910 2917 2948 2974 2980 3001 3003", "structure_Å": "Al1 0.00 0.00 1.79; C2 0.01 0.07 3.76; H3 -0.20 1.12 4.04; H4 1.07 -0.11 4.04; C5 -0.92 -0.89 4.50; H6 -0.76 -0.75 5.59; C7 -2.39 -0.58 4.21; H8 -3.06 -1.23 4.79; H9 -2.64 0.47 4.45; H10 -2.62 -0.74 3.14; C11 -0.60 -2.35 4.17; H12 -0.80 -2.56 3.11; H13 -1.22 -3.04 4.77; H14 0.46 -2.58 4.36; F15 2.00 -1.83 1.57; Al(s) -1.66 1.28 -0.07; Al(s) 1.71 -1.08 -0.02; Co(s) 0.83 1.22 -0.14; Co(s) -0.79 -1.06 -0.19"}}, "run_times": ["a search for a fragment's poses with the learned potential PET-MAD (79 atoms): 604 s on 16 vCPUs (AMD EPYC).", "a search for a step's saddles with the learned potential PET-MAD (79 atoms): 435 s on 16 vCPUs (AMD EPYC).", "rev-vdW-DF2 search for a saddle and its ends in our DFT code, with the learned potential PET-MAD choosing the steps (79 atoms): 1,409 s on 16 vCPUs (Intel Xeon).", "rev-vdW-DF2 relaxation of a slab in our DFT code (64 atoms): 17 s on 16 vCPUs (AMD EPYC).", "rev-vdW-DF2 single point on a slab in our DFT code, with a search for lower electronic states, 3 runs (64 to 79 atoms): 11 to 793 s each on 16 vCPUs (AMD EPYC).", "r²SCAN+rVV10 single point on a slab in our DFT code, with a search for lower electronic states, 2 runs (64 to 79 atoms): 66 to 322 s each on 16 vCPUs (AMD EPYC, Intel Xeon).", "optB88-vdW single point on a slab in our DFT code, with a search for lower electronic states, 2 runs (64 to 79 atoms): 23 to 77 s each on 16 vCPUs (AMD EPYC, Intel Xeon).", "RPBE single point on a slab in our DFT code, with a search for lower electronic states, 2 runs (64 to 79 atoms): 18 to 34 s each on 16 vCPUs (AMD EPYC).", "searches for saddles and their ends with a learned potential, and not DFT (79 atoms): 28 s on one shared H100.", "rev-vdW-DF2 force constants of an adsorbate by finite differences in our DFT code, 3 runs (79 atoms): 271 to 873 s each on 16 vCPUs (AMD EPYC, Intel Xeon)."]}